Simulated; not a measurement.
{"pair": "S–Fe", "atomic_numbers": [16, 26], "series": ["Short-range repulsion between S and another atom", "Short-range repulsion between Fe and another atom"], "about": "The energy of two neutral atoms as they're pushed together, over that of the separate atoms in the same method. It sets how an ion scatters and slows in plasma etching, sputtering and implantation. Each value is that of the lowest electronic state found with the nuclei at rest. A real collision can be too fast to stay in that state, and can eject electrons, and in a solid the neighbours change the last few eV.", "method": "All-electron calculations in PySCF, spin-unrestricted, with scalar relativity (spin-free X2C), Gaussian nuclei, density fitting and no spin–orbit coupling. The basis is Dyall's uncontracted all-electron triple-zeta one, to which we added even-tempered diffuse functions, and d and f functions in its gaps. It has no counterpoise correction. Of the functionals, r²SCAN is the main one, and only ωB97M-V has a term for dispersion.", "search": "At each distance r²SCAN searched the spins and the numbers of filled σ, π, δ and φ orbitals, in the like double-zeta basis, with real orbitals and the symmetry C2v. It moved one electron at a time, tried the neighbouring distances' configurations and orbitals, and tried opposite spins on the two atoms. The other methods ranked up to twelve of its configurations within 2 eV of its lowest, in that basis. Its own lowest few and each of theirs were then run in the triple-zeta basis, where each method gives its lowest. They all start from r²SCAN's orbitals, so they can miss a state that it puts higher or lacks, as where Hartree–Fock would part the two spins further, or slide into another of the same symmetry. No solution's stability was tested, so one may be a saddle point, and too high. For each free atom, up to eight within 2 eV were run in every method. A d-block atom was also run from every high-spin filling of its s and d orbitals, and of their hybrids. Under about 100 eV, Hartree–Fock then made a like search of its own for the pair, and gives the lower of its two results. MP2 and CCSD(T) weren't run on that search's states.", "correlated_methods": "CCSD(T) is unrestricted MP2 in the triple-zeta basis, plus the difference between CCSD(T) and MP2 in the double-zeta one, without its highest empty orbitals. For the pair it's the lowest over the configurations that are lowest in r²SCAN, ωB97M-V or MP2. A run with an amplitude over 0.6 has broken down, and isn't counted, for the pair or for an atom. CCSD(T) also needs the same Hartree–Fock determinant in both bases. So under 100 eV it isn't given where a jump in the difference between their MP2 correlation energies suggests otherwise, as at about 0.2% of points. MP2 and CCSD(T) correlate the outer 30 of the 42 electrons, and are given only at distances where a gap still lies between those and the rest. In MP2 tests of four heavy pairs that freeze shallow shells, that raised the repulsion by up to 4% at 20 to 110 eV, and by up to 16% at a few eV.", "formulas": "ZBL, Kr–C and Molière aren't calculations of this pair. They're the general screened Coulomb formulas that simulators of sputtering and implantation use, with the last two on Firsov's screening length, as in SDTrimSP's manual (Mutzke et al., report IPP 2019-02).", "numerical_checks": "A sample of 89 pairs was searched again, about twice as widely. Atoms with open d shells are the hardest to search, and there is one such atom in 39 of those pairs, and two in 14. Of the sample's 1845 distances, the second search was over 0.05 eV lower at 5 (at worst by 0.08 eV, for Mg–La at 2.2 Å, or 4% of its energy of 2.11 eV), and the first at 4 (at worst by 0.12 eV, for Br–Zr at 2 Å, or 7.1% of its energy of -1.67 eV). At 24 test geometries of 12 pairs, a much finer grid, exact integrals on the same density, and dropping fewer nearly dependent functions each moved r²SCAN's repulsion by at most 0.004 eV, and at most 0.7%.", "lab_check": "This sort of pair hasn't been checked against measurements, which we have only for pairs of noble gases. Pairs of noble gases missed our check against 26 curves of 14 pairs, which were fitted to the scattering of fast beams between 1954 and 1974, and mostly come from one review (Leonas, Sov. Phys. Usp. 15, 266 (1973)). At the middles of those curves, from 0.4 to 78 eV, r²SCAN's closest approach is off by a mean 5.4% (the mark was 5%, the signed mean is +3.7% and the worst 13%), CCSD(T)'s by 5.4% and the ZBL formula's by 9.7%. In its changes between pairs, of a mean 0.61 Å, r²SCAN is off by 21% (the mark was a third), with the right sign in 219 of the 222 over 0.1 Å.", "doubts": ["Some of these results are doubtful; see the notes after them."], "free_atoms_in_r²SCAN": {"S": {"spin": 2, "highest_filled_level_eV": -6.39}, "Fe": {"spin": 4, "highest_filled_level_eV": -4.53}}, "energies_eV": [{"distance_Å": 0.2, "r²SCAN": 7956.7, "LDA": 7939.4, "PBE0": 7953.0, "ωB97M-V": 7957.4, "Hartree–Fock": 7962.2, "MP2": 7956.4, "CCSD(T)": 7957.3, "ZBL": 7878.9, "Kr–C": 8032.7, "Molière": 7765.5}, {"distance_Å": 0.25, "r²SCAN": 5037.9, "LDA": 5023.7, "PBE0": 5035.6, "ωB97M-V": 5039.1, "Hartree–Fock": 5045.3, "MP2": 5039.9, "CCSD(T)": 5040.8, "ZBL": 4908.2, "Kr–C": 5071.5, "Molière": 4982.8}, {"distance_Å": 0.3, "r²SCAN": 3292.2, "LDA": 3280.9, "PBE0": 3290.3, "ωB97M-V": 3293.2, "Hartree–Fock": 3296.9, "MP2": 3292.3, "CCSD(T)": 3293.2, "ZBL": 3232.8, "Kr–C": 3386.7, "Molière": 3411.0}, {"distance_Å": 0.35, "r²SCAN": 2235.6, "LDA": 2225.5, "PBE0": 2234.8, "ωB97M-V": 2237.1, "Hartree–Fock": 2243.6, "MP2": 2236.3, "CCSD(T)": 2237.6, "ZBL": 2218.8, "Kr–C": 2352.8, "Molière": 2444.6}, {"distance_Å": 0.4, "r²SCAN": 1560.9, "LDA": 1551.5, "PBE0": 1560.1, "ωB97M-V": 1562.0, "Hartree–Fock": 1568.1, "MP2": 1561.6, "CCSD(T)": 1562.9, "ZBL": 1572.6, "Kr–C": 1683.9, "Molière": 1811.2}, {"distance_Å": 0.45, "r²SCAN": 1117.6, "LDA": 1108.9, "PBE0": 1116.8, "ωB97M-V": 1118.5, "Hartree–Fock": 1125.1, "MP2": 1117.4, "CCSD(T)": 1119.3, "ZBL": 1144.0, "Kr–C": 1233.9, "Molière": 1375.2}, {"distance_Å": 0.5, "r²SCAN": 821.6, "LDA": 814.1, "PBE0": 820.9, "ωB97M-V": 822.4, "Hartree–Fock": 828.2, "MP2": 821.4, "CCSD(T)": 823.0, "ZBL": 850.2, "Kr–C": 921.9, "Molière": 1063.6}, {"distance_Å": 0.6, "r²SCAN": 476.3, "LDA": 470.8, "PBE0": 476.0, "ωB97M-V": 477.0, "Hartree–Fock": 482.2, "MP2": 476.0, "CCSD(T)": 477.5, "ZBL": 494.1, "Kr–C": 539.3, "Molière": 661.6}, {"distance_Å": 0.7, "r²SCAN": 278.1, "LDA": 273.6, "PBE0": 278.2, "ωB97M-V": 279.1, "Hartree–Fock": 284.7, "MP2": 277.6, "CCSD(T)": 279.5, "ZBL": 302.4, "Kr–C": 331.5, "Molière": 426.5}, {"distance_Å": 0.8, "r²SCAN": 157.5, "LDA": 153.4, "PBE0": 158.0, "ωB97M-V": 158.7, "Hartree–Fock": 165.4, "MP2": 156.1, "CCSD(T)": 158.8, "ZBL": 192.3, "Kr–C": 211.6, "Molière": 281.6}, {"distance_Å": 0.9, "r²SCAN": 91.52, "LDA": 87.77, "PBE0": 92.19, "ωB97M-V": 92.7, "Hartree–Fock": 99.93, "MP2": 89.7, "CCSD(T)": 92.86, "ZBL": 126.0, "Kr–C": 139.2, "Molière": 189.1}, {"distance_Å": 1.0, "r²SCAN": 55.75, "LDA": 52.24, "PBE0": 56.45, "ωB97M-V": 56.78, "Hartree–Fock": 63.61, "MP2": 52.87, "CCSD(T)": 56.73, "ZBL": 84.51, "Kr–C": 93.74, "Molière": 128.7}, {"distance_Å": 1.1, "r²SCAN": 34.64, "LDA": 31.9, "PBE0": 35.27, "ωB97M-V": 35.72, "Hartree–Fock": 41.28, "MP2": 32.92, "CCSD(T)": 35.86, "ZBL": 57.84, "Kr–C": 64.29, "Molière": 88.5}, {"distance_Å": 1.2, "r²SCAN": 20.92, "LDA": 18.26, "PBE0": 21.56, "ωB97M-V": 21.95, "Hartree–Fock": 27.42, "MP2": 19.31, "CCSD(T)": 22.14, "ZBL": 40.28, "Kr–C": 44.74, "Molière": 61.36}, {"distance_Å": 1.3, "r²SCAN": 11.91, "LDA": 9.532, "PBE0": 12.63, "ωB97M-V": 12.87, "Hartree–Fock": 17.93, "MP2": 10.86, "CCSD(T)": 13.16, "ZBL": 28.48, "Kr–C": 31.49, "Molière": 42.85}, {"distance_Å": 1.4, "r²SCAN": 5.823, "LDA": 3.748, "PBE0": 6.61, "ωB97M-V": 6.832, "Hartree–Fock": 11.34, "MP2": 5.635, "CCSD(T)": 7.12, "ZBL": 20.42, "Kr–C": 22.38, "Molière": 30.1}, {"distance_Å": 1.5, "r²SCAN": 1.726, "LDA": -0.077, "PBE0": 2.546, "ωB97M-V": 2.895, "Hartree–Fock": 6.874, "MP2": 2.455, "CCSD(T)": 3.105, "ZBL": 14.84, "Kr–C": 16.02, "Molière": 21.25}, {"distance_Å": 1.6, "r²SCAN": -0.921, "LDA": -2.564, "PBE0": -0.269, "ωB97M-V": -0.064, "Hartree–Fock": 3.871, "MP2": -0.01, "CCSD(T)": 0.136, "ZBL": 10.91, "Kr–C": 11.55, "Molière": 15.07}, {"distance_Å": 1.8, "r²SCAN": -3.445, "LDA": -4.826, "PBE0": -2.793, "ωB97M-V": -2.584, "Hartree–Fock": 0.647, "MP2": -2.277, "CCSD(T)": -2.404, "ZBL": 6.09, "Kr–C": 6.083, "Molière": 7.665}], "closest_approach": {"about": "The turning point of a head-on collision with that energy in the centre-of-mass frame, by interpolating each method's energies.", "values": [{"energy_eV": 1, "distance_Å": {"r²SCAN": 1.523, "LDA": 1.467, "PBE0": 1.548, "ωB97M-V": 1.558, "Hartree–Fock": 1.759, "MP2": 1.553, "CCSD(T)": 1.565, "ZBL": 2.511, "Kr–C": 2.387, "Molière": 2.423}, "formulas'_errors_in_%_of_r²SCAN's_distance": {"ZBL": 64.9, "Kr–C": 56.7, "Molière": 59.1}, "of_the_methods_but_Hartree–Fock": {"spread_in_%_of_r²SCAN's_distance": 6.4, "against_ZBL": "all stop the atoms closer together"}}, {"energy_eV": 3, "distance_Å": {"r²SCAN": 1.464, "LDA": 1.417, "PBE0": 1.487, "ωB97M-V": 1.497, "Hartree–Fock": 1.635, "MP2": 1.481, "CCSD(T)": 1.503, "ZBL": 2.062, "Kr–C": 2.026, "Molière": 2.084}, "formulas'_errors_in_%_of_r²SCAN's_distance": {"ZBL": 40.9, "Kr–C": 38.4, "Molière": 42.3}, "of_the_methods_but_Hartree–Fock": {"spread_in_%_of_r²SCAN's_distance": 5.9, "against_ZBL": "all stop the atoms closer together"}}, {"energy_eV": 10, "distance_Å": {"r²SCAN": 1.327, "LDA": 1.293, "PBE0": 1.339, "ωB97M-V": 1.342, "Hartree–Fock": 1.426, "MP2": 1.314, "CCSD(T)": 1.347, "ZBL": 1.629, "Kr–C": 1.644, "Molière": 1.721}, "formulas'_errors_in_%_of_r²SCAN's_distance": {"ZBL": 22.7, "Kr–C": 23.9, "Molière": 29.6}, "of_the_methods_but_Hartree–Fock": {"spread_in_%_of_r²SCAN's_distance": 4.1, "against_ZBL": "all stop the atoms closer together"}}, {"energy_eV": 30, "distance_Å": {"r²SCAN": 1.129, "LDA": 1.112, "PBE0": 1.134, "ωB97M-V": 1.137, "Hartree–Fock": 1.178, "MP2": 1.118, "CCSD(T)": 1.138, "ZBL": 1.285, "Kr–C": 1.314, "Molière": 1.401}, "formulas'_errors_in_%_of_r²SCAN's_distance": {"ZBL": 13.8, "Kr–C": 16.4, "Molière": 24.0}, "of_the_methods_but_Hartree–Fock": {"spread_in_%_of_r²SCAN's_distance": 2.3, "against_ZBL": "all stop the atoms closer together"}}, {"energy_eV": 100, "distance_Å": {"r²SCAN": 0.883, "LDA": 0.876, "PBE0": 0.884, "ωB97M-V": 0.885, "Hartree–Fock": 0.9, "MP2": 0.88, "CCSD(T)": 0.886, "ZBL": 0.957, "Kr–C": 0.983, "Molière": 1.067}, "formulas'_errors_in_%_of_r²SCAN's_distance": {"ZBL": 8.4, "Kr–C": 11.4, "Molière": 20.8}, "of_the_methods_but_Hartree–Fock": {"spread_in_%_of_r²SCAN's_distance": 1.1, "against_ZBL": "all stop the atoms closer together"}}, {"energy_eV": 300, "distance_Å": {"r²SCAN": 0.686, "LDA": 0.683, "PBE0": 0.686, "ωB97M-V": 0.687, "Hartree–Fock": 0.69, "MP2": 0.686, "CCSD(T)": 0.687, "ZBL": 0.702, "Kr–C": 0.722, "Molière": 0.784}, "formulas'_errors_in_%_of_r²SCAN's_distance": {"ZBL": 2.3, "Kr–C": 5.2, "Molière": 14.3}, "of_the_methods_but_Hartree–Fock": {"spread_in_%_of_r²SCAN's_distance": 0.5, "against_ZBL": "all stop the atoms closer together"}}, {"energy_eV": 1000, "distance_Å": {"r²SCAN": 0.4676, "LDA": 0.4663, "PBE0": 0.4675, "ωB97M-V": 0.4678, "Hartree–Fock": 0.4688, "MP2": 0.4676, "CCSD(T)": 0.4679, "ZBL": 0.4723, "Kr–C": 0.4857, "Molière": 0.512}, "formulas'_errors_in_%_of_r²SCAN's_distance": {"ZBL": 1.0, "Kr–C": 3.9, "Molière": 9.6}, "of_the_methods_but_Hartree–Fock": {"spread_in_%_of_r²SCAN's_distance": 0.3, "against_ZBL": "all stop the atoms closer together"}}, {"energy_eV": 3000, "distance_Å": {"r²SCAN": 0.3116, "LDA": 0.3112, "PBE0": 0.3116, "ωB97M-V": 0.3117, "Hartree–Fock": 0.3119, "MP2": 0.3116, "CCSD(T)": 0.3117, "ZBL": 0.3095, "Kr–C": 0.3161, "Molière": 0.3186}, "formulas'_errors_in_%_of_r²SCAN's_distance": {"ZBL": -0.7, "Kr–C": 1.4, "Molière": 2.2}, "of_the_methods_but_Hartree–Fock": {"spread_in_%_of_r²SCAN's_distance": 0.2, "against_ZBL": "all stop the atoms farther apart"}}]}, "momentum_transfer_cross_section": {"about": "The classical scattering integral of 1 − cos θ over the impact area, at that energy in the centre-of-mass frame, by our own quadrature. A calculated curve counts only where it's positive, so the pair's attraction is left out. The nuclear stopping is the energy that the moving atom loses to one at rest, integrated over the impact area, and so is that area times half its loss in a head-on collision. It's for the elements' mean masses, and leaves out electronic stopping.", "values": [{"energy_eV": 100, "area_Å²": {"r²SCAN": 2.9, "LDA": 2.83, "PBE0": 2.91, "ωB97M-V": 2.91, "MP2": 2.84, "CCSD(T)": 2.91, "ZBL": 3.46, "Kr–C": 3.66, "Molière": 4.26}, "formulas'_errors_in_%_of_r²SCAN's_area": {"ZBL": 19.6, "Kr–C": 26.3, "Molière": 47.2}, "nuclear_stopping": {"S on Fe": {"energy_in_the_laboratory_eV": 157, "eV_Å²": {"r²SCAN": 211.0, "ZBL": 253.0}}, "Fe on S": {"energy_in_the_laboratory_eV": 274, "eV_Å²": {"r²SCAN": 368.0, "ZBL": 440.0}}}}, {"energy_eV": 300, "area_Å²": {"r²SCAN": 1.77, "LDA": 1.76, "PBE0": 1.77, "ωB97M-V": 1.78, "MP2": 1.77, "CCSD(T)": 1.78, "ZBL": 1.93, "Kr–C": 2.04, "Molière": 2.43}, "formulas'_errors_in_%_of_r²SCAN's_area": {"ZBL": 8.9, "Kr–C": 15.3, "Molière": 36.8}, "nuclear_stopping": {"S on Fe": {"energy_in_the_laboratory_eV": 472, "eV_Å²": {"r²SCAN": 388.0, "ZBL": 422.0}}, "Fe on S": {"energy_in_the_laboratory_eV": 823, "eV_Å²": {"r²SCAN": 676.0, "ZBL": 736.0}}}}, {"energy_eV": 1000, "area_Å²": {"r²SCAN": 0.901, "LDA": 0.896, "PBE0": 0.901, "ωB97M-V": 0.902, "MP2": 0.901, "CCSD(T)": 0.902, "ZBL": 0.919, "Kr–C": 0.973, "Molière": 1.12}, "formulas'_errors_in_%_of_r²SCAN's_area": {"ZBL": 1.9, "Kr–C": 7.9, "Molière": 24.4}, "nuclear_stopping": {"S on Fe": {"energy_in_the_laboratory_eV": 1574, "eV_Å²": {"r²SCAN": 657.0, "ZBL": 670.0}}, "Fe on S": {"energy_in_the_laboratory_eV": 2742, "eV_Å²": {"r²SCAN": 1150.0, "ZBL": 1170.0}}}}, {"energy_eV": 3000, "area_Å²": {"r²SCAN": 0.419, "LDA": 0.418, "PBE0": 0.419, "ωB97M-V": 0.42, "MP2": 0.42, "CCSD(T)": 0.42, "ZBL": 0.418, "Kr–C": 0.44, "Molière": 0.469}, "formulas'_errors_in_%_of_r²SCAN's_area": {"ZBL": -0.3, "Kr–C": 5.0, "Molière": 11.9}, "nuclear_stopping": {"S on Fe": {"energy_in_the_laboratory_eV": 4722, "eV_Å²": {"r²SCAN": 918.0, "ZBL": 915.0}}, "Fe on S": {"energy_in_the_laboratory_eV": 8226, "eV_Å²": {"r²SCAN": 1600.0, "ZBL": 1590.0}}}}]}, "electronic_states": {"about": "In r²SCAN. The screening is the energy as a share of the bare nuclei's repulsion. The spin is the excess of electrons with one spin over those with the other, or 2S. Where S² is well over S(S + 1), the determinant mixes several spin states, and its spin needn't be the true ground state's. Other methods' spins are given where their lowest configuration's differs. A dipole is positive if the second atom's end is. The next configuration's energy is over the lowest's, and is given only where one that was run lies within 1 eV. It has to differ in its numbers of σ, π, δ or φ electrons, or of doubly filled orbitals.", "values": [{"distance_Å": 0.2, "screening": 0.266, "electrons": "18 σ, 20 π, 4 δ", "spin": 0, "S²": 0.0, "highest_filled_level_eV": -6.16, "dipole_D": -5.14, "starts_tried": 6}, {"distance_Å": 0.25, "screening": 0.21, "electrons": "20 σ, 18 π, 4 δ", "spin": 2, "S²": 2.01, "highest_filled_level_eV": -4.52, "dipole_D": -4.29, "starts_tried": 11}, {"distance_Å": 0.3, "screening": 0.165, "electrons": "20 σ, 18 π, 4 δ", "spin": 2, "S²": 2.01, "highest_filled_level_eV": -4.02, "dipole_D": -4.37, "starts_tried": 12}, {"distance_Å": 0.35, "screening": 0.131, "electrons": "20 σ, 18 π, 4 δ", "spin": 2, "S²": 2.01, "highest_filled_level_eV": -2.88, "dipole_D": -3.35, "starts_tried": 13}, {"distance_Å": 0.4, "screening": 0.104, "electrons": "20 σ, 18 π, 4 δ", "spin": 2, "S²": 2.0, "highest_filled_level_eV": -4.76, "dipole_D": -1.82, "next_configuration_eV": 0.38, "starts_tried": 13}, {"distance_Å": 0.45, "screening": 0.084, "electrons": "18 σ, 20 π, 4 δ", "spin": 0, "S²": 0.0, "highest_filled_level_eV": -3.54, "dipole_D": 5.0, "next_configuration_eV": 0.48, "starts_tried": 8}, {"distance_Å": 0.5, "screening": 0.0686, "electrons": "18 σ, 20 π, 4 δ", "spin": 0, "S²": 0.0, "highest_filled_level_eV": -5.04, "dipole_D": 4.96, "starts_tried": 8}, {"distance_Å": 0.6, "screening": 0.0477, "electrons": "18 σ, 20 π, 4 δ", "spin": 0, "S²": 0.0, "highest_filled_level_eV": -5.73, "dipole_D": 4.4, "starts_tried": 8}, {"distance_Å": 0.7, "screening": 0.0325, "electrons": "19 σ, 19 π, 4 δ", "spin": 2, "S²": 2.01, "highest_filled_level_eV": -4.71, "dipole_D": 3.75, "next_configuration_eV": 0.28, "starts_tried": 14}, {"distance_Å": 0.8, "screening": 0.021, "electrons": "20 σ, 18 π, 4 δ", "spin": 2, "S²": 2.02, "highest_filled_level_eV": -5.35, "dipole_D": 3.49, "starts_tried": 13}, {"distance_Å": 0.9, "screening": 0.0138, "electrons": "20 σ, 18 π, 4 δ", "spin": 2, "S²": 2.02, "highest_filled_level_eV": -4.84, "dipole_D": 2.61, "spin_in_other_methods": {"MP2": 0}, "starts_tried": 17}, {"distance_Å": 1.0, "screening": 0.00931, "electrons": "20 σ, 18 π, 4 δ", "spin": 2, "S²": 2.02, "highest_filled_level_eV": -4.46, "dipole_D": 1.9, "spin_in_other_methods": {"Hartree–Fock": 4}, "next_configuration_eV": 0.79, "starts_tried": 23}, {"distance_Å": 1.1, "screening": 0.00636, "electrons": "21 σ, 18 π, 3 δ", "spin": 4, "S²": 6.01, "highest_filled_level_eV": -5.12, "dipole_D": 0.72, "spin_in_other_methods": {"LDA": 2, "MP2": 0}, "next_configuration_eV": 0.48, "starts_tried": 18}, {"distance_Å": 1.2, "screening": 0.00419, "electrons": "21 σ, 18 π, 3 δ", "spin": 4, "S²": 6.01, "highest_filled_level_eV": -4.81, "dipole_D": 1.22, "spin_in_other_methods": {"LDA": 0, "MP2": 0, "CCSD(T)": 0}, "next_configuration_eV": 0.36, "starts_tried": 43}, {"distance_Å": 1.3, "screening": 0.00258, "electrons": "21 σ, 18 π, 3 δ", "spin": 4, "S²": 6.01, "highest_filled_level_eV": -4.74, "dipole_D": 1.59, "spin_in_other_methods": {"LDA": 0, "ωB97M-V": 2, "MP2": 0, "CCSD(T)": 2}, "next_configuration_eV": 0.11, "starts_tried": 43}, {"distance_Å": 1.4, "screening": 0.00136, "electrons": "21 σ, 18 π, 3 δ", "spin": 4, "S²": 6.01, "highest_filled_level_eV": -4.77, "dipole_D": 2.01, "spin_in_other_methods": {"LDA": 2, "ωB97M-V": 2, "MP2": 0, "CCSD(T)": 2}, "next_configuration_eV": 0.16, "starts_tried": 45}, {"distance_Å": 1.5, "screening": 0.000432, "electrons": "21 σ, 18 π, 3 δ", "spin": 4, "S²": 6.02, "highest_filled_level_eV": -4.87, "dipole_D": 2.45, "next_configuration_eV": 0.36, "starts_tried": 48}, {"distance_Å": 1.6, "screening": -0.000246, "electrons": "21 σ, 18 π, 3 δ", "spin": 4, "S²": 6.03, "highest_filled_level_eV": -4.9, "dipole_D": 2.92, "next_configuration_eV": 0.2, "starts_tried": 46}, {"distance_Å": 1.8, "screening": -0.00104, "electrons": "21 σ, 18 π, 3 δ", "spin": 4, "S²": 6.04, "highest_filled_level_eV": -4.93, "dipole_D": 3.95, "next_configuration_eV": 0.24, "starts_tried": 45}]}, "convergence_with_the_basis": [{"distance_Å": 0.3, "r²SCAN_eV": {"double_zeta": 3325.9, "triple_zeta": 3292.2, "quadruple_zeta": 3289.7}, "triple_over_quadruple_in_%": 0.1}, {"distance_Å": 0.7, "r²SCAN_eV": {"double_zeta": 281.8, "triple_zeta": 278.1, "quadruple_zeta": 277.7}, "triple_over_quadruple_in_%": 0.1}, {"distance_Å": 1.1, "r²SCAN_eV": {"double_zeta": 35.39, "triple_zeta": 34.64, "quadruple_zeta": 34.59}, "triple_over_quadruple_in_%": 0.2}, {"distance_Å": 1.5, "r²SCAN_eV": {"double_zeta": 1.881, "triple_zeta": 1.726, "quadruple_zeta": 1.716}, "triple_over_quadruple_in_%": 0.6}], "against_VASP": {"about": "How close VASP's PAW files can come. These are other runs than those above: r²SCAN without spin and with Fermi smearing of 0.3 eV, for the pair and its atoms, so that both codes treat spin and occupations alike. The values are free energies. VASP had its PBE-made files, a cubic box of 11 Å and the stated cutoff. Its error is against PySCF with all electrons, and includes those of its frozen cores, its overlapping spheres, its cutoff and its box, and that of PySCF's basis. The box's reached 3.5% in tests with Cs, at 3 eV. VASP's error is given as a percentage only where the all-electron repulsion is over 3 eV. A null is a run that didn't converge or finish, as VASP's may not where its spheres overlap far.", "values": [{"distance_Å": 0.8, "all_electrons_eV": 154.5, "VASP_eV": {"S and Fe at 400 eV": 82.08, "S and Fe_pv at 400 eV": 105.0, "S_h and Fe_sv_GW at 900 eV": 104.6}, "error_in_%": {"S and Fe at 400 eV": -46.9, "S and Fe_pv at 400 eV": -32.0, "S_h and Fe_sv_GW at 900 eV": -32.3}}, {"distance_Å": 0.9, "all_electrons_eV": 88.44, "VASP_eV": {"S and Fe at 400 eV": 54.89, "S and Fe_pv at 400 eV": 64.01, "S_h and Fe_sv_GW at 900 eV": 66.29}, "error_in_%": {"S and Fe at 400 eV": -37.9, "S and Fe_pv at 400 eV": -27.6, "S_h and Fe_sv_GW at 900 eV": -25.0}}, {"distance_Å": 1.0, "all_electrons_eV": 52.53, "VASP_eV": {"S and Fe at 400 eV": 38.19, "S and Fe_pv at 400 eV": 41.21, "S_h and Fe_sv_GW at 900 eV": 43.49}, "error_in_%": {"S and Fe at 400 eV": -27.3, "S and Fe_pv at 400 eV": -21.6, "S_h and Fe_sv_GW at 900 eV": -17.2}}, {"distance_Å": 1.1, "all_electrons_eV": 31.56, "VASP_eV": {"S and Fe at 400 eV": 26.64, "S and Fe_pv at 400 eV": 27.29, "S_h and Fe_sv_GW at 900 eV": 28.25}, "error_in_%": {"S and Fe at 400 eV": -15.6, "S and Fe_pv at 400 eV": -13.5, "S_h and Fe_sv_GW at 900 eV": -10.5}}, {"distance_Å": 1.2, "all_electrons_eV": 17.74, "VASP_eV": {"S and Fe at 400 eV": 17.15, "S and Fe_pv at 400 eV": 16.96, "S_h and Fe_sv_GW at 900 eV": 16.87}, "error_in_%": {"S and Fe at 400 eV": -3.3, "S and Fe_pv at 400 eV": -4.4, "S_h and Fe_sv_GW at 900 eV": -4.9}}, {"distance_Å": 1.3, "all_electrons_eV": 8.738, "VASP_eV": {"S and Fe at 400 eV": 9.333, "S and Fe_pv at 400 eV": 9.003, "S_h and Fe_sv_GW at 900 eV": 8.552}, "error_in_%": {"S and Fe at 400 eV": 6.8, "S and Fe_pv at 400 eV": 3.0, "S_h and Fe_sv_GW at 900 eV": -2.1}}, {"distance_Å": 1.4, "all_electrons_eV": 2.876, "VASP_eV": {"S and Fe at 400 eV": 3.519, "S and Fe_pv at 400 eV": 3.259, "S_h and Fe_sv_GW at 900 eV": 2.811}}, {"distance_Å": 1.5, "all_electrons_eV": -0.88, "VASP_eV": {"S and Fe at 400 eV": -0.442, "S and Fe_pv at 400 eV": -0.623, "S_h and Fe_sv_GW at 900 eV": -0.929}}, {"distance_Å": 1.6, "all_electrons_eV": -3.196, "VASP_eV": {"S and Fe at 400 eV": -2.948, "S and Fe_pv at 400 eV": -3.068, "S_h and Fe_sv_GW at 900 eV": -3.234}}, {"distance_Å": 1.8, "all_electrons_eV": -5.201, "VASP_eV": {"S and Fe at 400 eV": -5.138, "S and Fe_pv at 400 eV": -5.174, "S_h and Fe_sv_GW at 900 eV": -5.22}}, {"distance_Å": 2.0, "all_electrons_eV": -5.389, "VASP_eV": {"S and Fe at 400 eV": -5.365, "S and Fe_pv at 400 eV": -5.377, "S_h and Fe_sv_GW at 900 eV": -5.395}}]}, "notes_on_the_results": {"doubts": ["At 1.2, 1.3 Å MP2 is over 1.5 eV and over 10% from CCSD(T), so its second order isn't enough there."]}, "run_times": ["a free atom's levels in PySCF, in r²SCAN and then Hartree–Fock, to choose its frozen core, 2 runs (1 atoms): 3 to 9 s each on 16 vCPUs (AMD EPYC).", "all-electron runs of a free atom in PySCF: a search of its configurations in r²SCAN, and then LDA, PBE0, ωB97M-V, Hartree–Fock, MP2 and CCSD(T), 2 runs (1 atoms): 11 to 110 s each on 16 vCPUs (AMD EPYC, Intel Xeon).", "all-electron runs of the pair at each distance in PySCF: a search of its configurations in r²SCAN, and then LDA, PBE0, ωB97M-V, Hartree–Fock, MP2 and CCSD(T) (2 atoms): 4,037 s on 16 vCPUs (AMD EPYC).", "a search of the pair's configurations, in all-electron Hartree–Fock in PySCF (2 atoms): 652 s on 16 vCPUs (AMD EPYC).", "all-electron runs of a free atom in PySCF, from each high-spin filling of its s and d orbitals: r²SCAN, LDA, PBE0, ωB97M-V, Hartree–Fock, MP2 and CCSD(T) (1 atoms): 98 s on 16 vCPUs (AMD EPYC).", "all-electron r²SCAN single points without spin in PySCF, of the pair and its atoms (2 atoms): 63 s on 16 vCPUs (AMD EPYC)."]}